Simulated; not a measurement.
{"subject": "2H-MoTe₂ with N on 1% of the Te sites (2.6×10²⁰ cm⁻³)", "series": ["Dopants on 1% of the Te sites of 2H-MoTe₂ (2.6×10²⁰ cm⁻³)", "N on Te in 2H-MoTe₂"], "host": {"name": "2H-MoTe₂", "space_group": "P6_3/mmc", "conventional_vectors_ang": {"a": [3.542, 0.0, 0.0], "b": [-1.771, 3.068, 0.0], "c": [0.0, 0.0, 14.181]}, "about": "Its lattice was relaxed beforehand in our DFT code, with r²SCAN+rVV10. It's the bulk layered crystal, and not a monolayer. Where the cell has several layers, only one holds a dopant.", "conduction_edge_at": "0.58 of the way from Γ to K", "valence_edge_at": "Γ"}, "cell": {"about": "One neutral dopant in a periodic cell with the undoped lattice, so the dopants form an ordered array, all of them substitutional, with no pairs, clusters or compensating defects. It doesn't show whether so much can be dissolved, or how much of it would be active in a real sample. In particular, one neutral dopant can't form a negative DX centre by taking another's electron.", "formula": "Mo50Te99N", "nearest_dopants_apart_ang": 14.2, "vectors_ang": [[0.0, 0.0, -14.181], [8.856, -15.338, 0.0], [-8.856, -15.338, 0.0]]}, "structure": {"method": "r²SCAN+rVV10 in VASP 6.6.1 (our patched build), on a k-mesh of 2×2×2, shifted off Γ, with our own optimiser. PBEsol first relaxed 6 starts with no symmetry in a cell of 72 atoms: the dopant on its site, with its neighbours moved out or in, with a bond broken in either of two ways, and shaken. r²SCAN+rVV10 then relaxed the lowest few there, each with the symmetry that it nearly had, and the best once more with no symmetry and a bond stretched. The lowest, and up to three others that might be lower at this concentration, were then relaxed in this cell. A form with less symmetry is taken only if it's lower by about 0.03 eV. In r²SCAN+rVV10, a dopant whose valence differs from the replaced atom's began with a moment, and unless one is given lost it, or was lower without it. A hybrid's own relaxation, which wasn't run, might trap a carrier that this leaves free.", "site": "Te site, beside 3 Mo", "point_group": "3m", "keeps_the_site's_symmetry": true, "dopant's_move_ang": 1.01, "bonds_ang": ["Mo 1.993", "Mo 1.993", "Mo 1.993"], "moment_bohr_magnetons": 0.9, "the_replaced_atom's_bonds_ang": ["Mo 2.722", "Mo 2.722", "Mo 2.722"], "atoms_near_the_dopant_ang": ["N 0.000 0.000 0.000", "Mo 0.000 1.808 0.839", "Mo -1.565 -0.904 0.839", "Mo 1.565 -0.904 0.839", "Te 0.000 0.000 2.922", "Te -1.727 -2.969 -0.987", "Te 1.708 2.980 -0.987", "Te 1.727 -2.969 -0.987", "Te 3.435 -0.011 -0.987", "Te -1.708 2.980 -0.987", "Te -3.435 -0.011 -0.987", "Mo 0.000 -4.083 0.782", "Mo 3.536 2.041 0.782", "Mo -3.536 2.041 0.782"]}, "lattice_strain": {"method": "r²SCAN+rVV10 in VASP 6.6.1 (our patched build): the doped cell's stress, less the undoped cell's and corrected for the plane waves' cutoff and the forces left on its atoms, over the host's stiffness. This is the strain that would free the cell, to first order, averaged over the dopant's orientations. It includes the free carriers' own effect. The bands below are at the undoped lattice, and the gap's further change is the undoped host's under this strain, in r²SCAN+rVV10.", "known_error": "Against measured lattices, for 17 dopants in Si, Ge, diamond, GaAs, GaSb and two oxides, the median error in the strain over the dopants' density was 0.25 Å³, or 9%, with every sign right, which passed our check. In those oxides, Nb's in SrTiO₃ was 1% too large, and Sn's in In₂O₃ 37% too small. It has no layered host.", "mean_linear_strain_percent": -0.101, "by_axis_percent": {"across c": -0.173, "along c": 0.042}, "linear_strain_over_the_dopants'_density_ang3": -3.89, "gap's_further_change_eV": 0.007}, "bands": {"method": "Each method is a self-consistent run in VASP 6.6.1 (our patched build) on the structure above, with a Gaussian smearing of 0.08 eV and no spin–orbit coupling. Our own script unfolds its orbitals by projecting them on the host's Bloch states. A doped cell's band edge is where most of the weight of the host's edge state has gone, so the dopant's own states may lie in the gap beyond it. Where the dopant splits degenerate states, an edge or valley is the mean of those that fold onto one k-point of the cell. Changes are from the same cell with no dopant, and an edge's own shift is against the mean potential at the cores of the host's atoms beyond the dopant's neighbours. A share on an atom is that of the weight within all the atoms' spheres. Carriers count as free where over half of their orbital (or 35%, if that gives a whole number of them) lies on the host's few states nearest the edge, or nearly all on its nearest dozen, and the edge itself holds some. Two filled orbitals that share one such state evenly count as one. The plane waves reach 430 eV, with the PAW files Mo_sv, N_GW and Te_GW. Levels are from the doped cell's valence edge, and their ranges are over the k-points that were run. The dopant's own are the states with over a quarter of their weight on it, within the energies that were looked at. For these levels, an edge that isn't well defined is taken as the undoped cell's, aligned by the potential at the cores, or, in a cell with no free carriers or partly filled band, as its lowest empty level, if that is higher.", "known_error": "Which of a dopant's carriers are bound, and its own levels, weren't checked against measurements, and one dopant in a cell can't be a mixture of charge states. Mo on 6.25% of In₂O₃'s In sites has no free electrons here in HSE06, though measured Mo-doped films have 2 to 5×10²⁰ cm⁻³. In our tests on F in ZnO and Al in Si, a cutoff of 620 eV with finer grids moved the meta-GGAs' change of gap, Fermi level and mass by at most 1%. For Al in 54 atoms of Si, a finer k-mesh moved HSE06's by 3%, 1% and under 1%. The array's shape matters. For 147 dopants in two shapes of cell, scaled to one concentration, r²SCAN's change of gap differed by a median of 0.012 eV (28% of it), and for one in ten by over 0.04 eV, or more than its own size.", "r²SCAN, a meta-GGA": {"k_mesh": "2×2×2, shifted off Γ", "spin": "It was started with a moment, and the array's moments are all parallel. An edge's level is the two spins' mean.", "outcome": "The dopant mixes so strongly with the host's valence band that its holes are neither clearly free nor clearly bound, so they are given no number, Fermi level or mass.", "moment_bohr_magnetons": {"cell": 0.9, "in_the_dopant's_sphere": 0.11, "in_its_neighbours'": -0.04}, "undoped_gap_eV": 0.878, "conduction_edge": {"shift_eV": 0.03, "weight_kept_percent": 92, "on_the_dopant_percent": 0.2, "split_in_the_minority_spin_between": [{"shift_eV": 0.022, "weight_percent": 82}, {"shift_eV": 0.145, "weight_percent": 10}], "minority_spin_over_majority_eV": 0.011}, "valence_edge": {"note": "It isn't well defined, since the dopant spreads its weight over levels that lie well apart.", "split_in_the_minority_spin_between": [{"shift_eV": -0.119, "weight_percent": 54}, {"shift_eV": 0.266, "weight_percent": 38}]}, "gap_between_the_cell's_filled_and_empty_bands_at_the_k_points_run_eV": 0.153, "next_valleys": [{"band": "conduction", "at": "K", "from_the_edge_when_undoped_eV": 0.138, "change_eV": -0.054}, {"band": "valence", "at": "K", "from_the_edge_when_undoped_eV": 0.071, "change_eV": null}], "impurity_bands_in_the_gap": [{"spin": "majority", "mean_eV": 0.1, "range_eV": [0.07, 0.11], "filled_percent": 95, "on_the_dopant_percent": 6, "on_its_neighbours_percent": 13, "can_hold_electrons": 1}, {"spin": "minority", "mean_eV": 0.28, "range_eV": [0.27, 0.3], "filled_percent": 5, "on_the_dopant_percent": 8, "on_its_neighbours_percent": 12, "can_hold_electrons": 1}], "energies_looked_at_eV": [-1.3, 1.6]}, "TASK, a meta-GGA made for band gaps": {"k_mesh": "2×2×2, shifted off Γ", "spin": "It was started with a moment, and the array's moments are all parallel. An edge's level is the two spins' mean.", "outcome": "The dopant mixes so strongly with the host's valence band that its holes are neither clearly free nor clearly bound, so they are given no number, Fermi level or mass.", "moment_bohr_magnetons": {"cell": 0.95, "in_the_dopant's_sphere": 0.14, "in_its_neighbours'": -0.07}, "undoped_gap_eV": 1.086, "conduction_edge": {"shift_eV": 0.024, "weight_kept_percent": 88, "on_the_dopant_percent": 0.1, "split_in_the_majority_spin_between": [{"shift_eV": -0.029, "weight_percent": 32}, {"shift_eV": 0.027, "weight_percent": 46}, {"shift_eV": 0.121, "weight_percent": 14}], "minority_spin_over_majority_eV": 0.016}, "valence_edge": {"note": "It isn't well defined, since the dopant spreads its weight over levels that lie well apart.", "split_in_the_minority_spin_between": [{"shift_eV": -0.111, "weight_percent": 57}, {"shift_eV": 0.32, "weight_percent": 35}]}, "gap_between_the_cell's_filled_and_empty_bands_at_the_k_points_run_eV": 0.184, "next_valleys": [{"band": "conduction", "at": "K", "from_the_edge_when_undoped_eV": 0.026, "change_eV": -0.048}, {"band": "valence", "at": "K", "from_the_edge_when_undoped_eV": 0.04, "change_eV": null}], "impurity_bands_in_the_gap": [{"spin": "majority", "mean_eV": 0.11, "range_eV": [0.09, 0.13], "filled_percent": 97, "on_the_dopant_percent": 7, "on_its_neighbours_percent": 14, "can_hold_electrons": 1}, {"spin": "minority", "mean_eV": 0.33, "range_eV": [0.31, 0.34], "filled_percent": 3, "on_the_dopant_percent": 9, "on_its_neighbours_percent": 13, "can_hold_electrons": 1}], "energies_looked_at_eV": [-1.2, 1.8]}, "LAK, a meta-GGA made for gaps and bonding": {"k_mesh": "2×2×2, shifted off Γ", "spin": "It was started with a moment, and the array's moments are all parallel. An edge's level is the two spins' mean.", "outcome": "It gives no free carriers.", "moment_bohr_magnetons": {"cell": 0.99, "in_the_dopant's_sphere": 0.14, "in_its_neighbours'": -0.15}, "undoped_gap_eV": 0.942, "conduction_edge": {"shift_eV": 0.03, "weight_kept_percent": 92, "on_the_dopant_percent": 0.2, "split_in_the_minority_spin_between": [{"shift_eV": 0.025, "weight_percent": 82}, {"shift_eV": 0.142, "weight_percent": 11}], "minority_spin_over_majority_eV": 0.017}, "valence_edge": {"note": "It isn't well defined, since the dopant spreads its weight over levels that lie well apart.", "split_in_the_minority_spin_between": [{"shift_eV": -0.105, "weight_percent": 56}, {"shift_eV": 0.329, "weight_percent": 34}]}, "gap_between_the_cell's_filled_and_empty_bands_at_the_k_points_run_eV": 0.238, "next_valleys": [{"band": "conduction", "at": "K", "from_the_edge_when_undoped_eV": 0.171, "change_eV": -0.053}, {"band": "valence", "at": "K", "from_the_edge_when_undoped_eV": 0.025, "change_eV": null}], "impurity_bands_in_the_gap": [{"spin": "majority", "mean_eV": 0.07, "range_eV": [0.04, 0.09], "filled_percent": 99, "on_the_dopant_percent": 6, "on_its_neighbours_percent": 14, "can_hold_electrons": 1}, {"spin": "minority", "mean_eV": 0.35, "range_eV": [0.33, 0.36], "filled_percent": 1, "on_the_dopant_percent": 9, "on_its_neighbours_percent": 12, "can_hold_electrons": 1}], "energies_looked_at_eV": [-1.2, 1.7]}, "no_result": {"HSE06": "It wasn't run in this cell."}}, "run_times": ["PBEsol relaxation of a doped cell in VASP, 9 runs (72 atoms): 723 to 2,519 s each on 16 vCPUs (AMD EPYC, Intel Xeon).", "r²SCAN+rVV10 relaxation of a doped cell in VASP, 5 runs (72 to 150 atoms): 3,544 to 9,817 s each on 32 vCPUs (AMD EPYC, Intel Xeon).", "r²SCAN bands of the doped cell in VASP (150 atoms): 9,919 s on 32 vCPUs (AMD EPYC).", "r²SCAN bands of the undoped cell in VASP (150 atoms): 4,041 s on 32 vCPUs (AMD EPYC).", "TASK bands of the doped cell in VASP (150 atoms): 6,104 s on 32 vCPUs (AMD EPYC).", "TASK bands of the undoped cell in VASP (150 atoms): 4,254 s on 32 vCPUs (AMD EPYC).", "LAK bands of the doped cell in VASP (150 atoms): 6,915 s on 32 vCPUs (Intel Xeon).", "LAK bands of the undoped cell in VASP (150 atoms): 4,295 s on 32 vCPUs (AMD EPYC).", "r²SCAN+rVV10 stress of the doped cell in VASP (150 atoms): 10,923 s on 32 vCPUs (AMD EPYC).", "r²SCAN+rVV10 stress of the undoped cell in VASP (150 atoms): 3,216 s on 32 vCPUs (AMD EPYC)."]}